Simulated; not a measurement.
{"formula": "CoAu2InO6", "space_group": "C2/c", "property": "Bader charges", "method": {"name": "r²SCAN+U (U = 2.3 eV on Co), with Bader's analysis of the density", "program": "our DFT code", "known_error": "In our tests on over 100 crystals, our DFT code's and VASP's mean charges of an element differed by 0.01 e in the median, and by about 0.3 e at most, in perchlorates, where our DFT code's match a calculation with all the electrons."}, "notes": ["Sites are numbered by element in the order of the structure's list, and are given only where an element's atoms differ by 0.05 e or more.", "A Bader charge is not an oxidation state: in a salt it's usually smaller, and in an alloy it also counts how the atoms share the space.", "Our own script averages the atoms' charges, and gives any maximum of the density on a bond between two like atoms of a non-metal or metalloid to those atoms.", "The values leave out spin–orbit coupling.", "The remaining notes are on the crystal's structure and ground state.", "In a compound of low-spin Fe, Co or Ni without moments, the gap in r²SCAN+U can be too wide as well as too narrow."], "values": {"mean_charges_e": {"Co": 1.53, "Au": 1.22, "In": 1.97, "O": -0.99}, "charges_of_unlike_sites_e": {"O1": -1.02, "O2": -1.0, "O3": -0.96}, "mean_basin_volumes_Å3": {"Co": 7.8, "Au": 15.4, "In": 12.0, "O": 10.6}}, "structure": {"cell": {"a": 11.882, "b": 7.233, "c": 5.523, "beta": 105.43}, "sites": [["Co", "4e", 0, 0.1022, 0.25], ["Au", "8f", 0.2491, 0.356, 0.2608], ["In", "4e", 0, 0.6515, 0.25], ["O", "8f", 0.0794, 0.3004, 0.1425], ["O", "8f", 0.0806, 0.0883, 0.6147], ["O", "8f", 0.1788, 0.3938, 0.7317]], "relaxed_in": "r²SCAN+U (U = 2.3 eV on Co)", "starting_structure": "a calculated one from the Alexandria database"}, "ground_state": {"method": "r²SCAN+U", "program": "our DFT code", "energy_above_hull_meV_per_atom": 80, "magnetic_order": "none"}, "run_times": {"this_property": ["Our DFT code, r²SCAN+U single point with Bader charges (20 atoms, 175 k-points): 29 s on 16 vCPUs (Intel Xeon)."]}}